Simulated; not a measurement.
{"material": "amorphous Sn₅₉Zn₄₁ oxide", "family": "amorphous oxide semiconductors", "design": {"base": "Sn", "second": "Zn", "second_percent": 41, "third": null, "third_percent": 0, "fourth": null, "fourth_percent": 0}, "nominal_atomic_percent": {"O": 61.39, "Sn": 22.78, "Zn": 15.83}, "method": "One cell of this glass, which learned potentials quenched from the melt and DFT then relaxed. One cell's values scatter about the glass's. Springs kept the hot anions from pairing. So fast a quench leaves more disorder than a real glass has, and the composition may really crystallise or unmix. VASP then calculated the cells in r²SCAN+rVV10 at one k-point, without spin. A learned potential proposes how the ions follow a strain or a field, and directions in which it slides are pinned. That can leave one cell's modulus a fifth too high. The moduli are Voigt's averages, an upper bound. Neighbours are counted within 1.32 times the cation's usual distance to its three nearest anions, and their means are over the cations. The mean bond length averages each kind of bond's median. The formation energy is from the elements' crystals and molecules, with no correction. The electrons' responses are plain r²SCAN's. The spectrum is of independent electrons on a finer mesh, with the empty bands raised by HSE06's shift. Tauc's line is fitted where α is 30,000 to 200,000 per cm, and no gap is given where it ends well below the cells' lowest transitions. The index is at 633 nm, from ε∞ in a finite field, with that spectrum's dispersion.", "check_against_measurements": {"summary": "Against measurements on dense films and bulk glasses of oxides and oxynitrides, this method's mean error, and its root-mean-square error in a change, were: density 1% low and 5% (45 cases); Young's modulus 18% low and 21% (29 cases); index 1% high and 3% (34 cases); dielectric constant κ 3% low and 37% (76 cases); Tauc gap 13% low and 23% (31 cases, and 1 with no value). Over amorphous materials of all sorts, they were 1% high and 2% for 50 bond lengths, and 1% high and 13% for 53 coordination numbers. No formation energy or thermal conductivity was compared.", "properties": {"density": {"bar": "met", "least_change_taken_as_resolved": "12%"}, "Young's modulus": {"bar": "missed, with an error in a change of 21% (23% among films), against a bar of 11% and 64% for predicting no change", "least_change_taken_as_resolved": "26%"}, "refractive index": {"bar": "missed, with an error in a change of 4.1% among films, against a bar of 3.5% and 19% for predicting no change", "least_change_taken_as_resolved": "7%"}, "dielectric constant κ": {"bar": "missed, with an error in a change of 37% (45% among films), against a bar of 15% and 90% for predicting no change", "least_change_taken_as_resolved": "57%"}, "mean bond length": {"bar": "missed, with an error in a change of 2.7% among films, against a bar of 2% and 22% for predicting no change", "least_change_taken_as_resolved": "4%"}, "mean coordination number": {"bar": "missed, with an error in a change of 13% (15% among films), against a bar of 10% and 69% for predicting no change", "least_change_taken_as_resolved": "17%"}}}, "atoms_in_the_cell": {"O": 62, "Sn": 23, "Zn": 16}, "density_g_per_cm3": 6.366, "youngs_modulus_gpa": 121.726, "mean_coordination": 5.282, "mean_bond_length_angstrom": 2.044, "formation_energy_ev_per_atom": -1.705, "bulk_modulus_gpa": 115.128, "shear_modulus_gpa": 45.977, "failures": [], "structure_from_the_learned_potential": {"cubic_cell_side_angstrom": 10.763, "positions_angstrom": {"O": [[9.236, 10.561, 4.693], [6.111, 9.965, 6.107], [1.006, 0.748, 6.553], [4.125, 5.058, 2.427], [9.094, 2.048, 6.141], [6.635, 9.796, 9.175], [1.357, 10.409, 0.701], [6.948, 9.239, 1.35], [1.901, 6.137, 10.198], [9.839, 5.601, 10.144], [5.382, 7.295, 6.996], [4.112, 0.37, 3.951], [8.452, 7.151, 1.374], [8.48, 10.521, 7.421], [0.179, 0.768, 9.107], [0.714, 3.776, 9.011], [6.661, 5.38, 1.784], [1.019, 0.301, 3.494], [3.148, 8.842, 6.261], [8.709, 3.004, 8.823], [10.419, 6.559, 7.914], [4.042, 8.999, 9.358], [6.45, 1.962, 6.718], [9.682, 10.288, 1.705], [8.124, 7.919, 6.424], [7.707, 8.554, 3.83], [6.376, 2.591, 1.648], [8.701, 3.765, 0.815], [1.16, 2.778, 4.343], [2.519, 8.559, 2.821], [2.825, 1.115, 9.594], [0.641, 2.375, 1.082], [1.619, 8.614, 8.653], [0.64, 4.992, 2.05], [5.089, 8.387, 3.695], [7.921, 5.021, 7.258], [0.796, 5.975, 4.269], [9.009, 5.349, 3.432], [7.214, 7.089, 9.225], [9.332, 2.717, 3.56], [6.485, 4.583, 9.974], [2.906, 3.292, 7.655], [6.592, 3.604, 4.216], [10.526, 4.596, 6.231], [9.554, 8.699, 9.587], [5.342, 4.527, 6.594], [0.401, 8.335, 5.932], [4.165, 3.044, 4.675], [10.36, 8.204, 3.385], [5.215, 7.298, 0.872], [6.438, 6.318, 4.364], [3.7, 3.841, 10.524], [4.505, 10.552, 0.855], [6.933, 0.862, 3.828], [5.742, 1.795, 9.708], [3.647, 2.161, 2.016], [8.509, 0.958, 10.584], [2.398, 6.133, 7.357], [4.084, 0.822, 7.209], [0.318, 7.819, 0.924], [3.312, 6.01, 4.731], [4.383, 6.002, 9.093]], "Sn": [[6.378, 8.109, 5.366], [0.342, 7.3, 9.71], [4.955, 5.25, 0.568], [0.783, 9.42, 2.343], [10.565, 4.202, 4.162], [7.629, 0.558, 5.739], [10.176, 6.596, 2.29], [4.088, 1.78, 0.118], [3.551, 7.703, 7.933], [7.833, 3.805, 2.625], [4.484, 2.675, 6.646], [6.639, 7.399, 2.483], [5.248, 1.885, 3.299], [6.204, 5.703, 8.099], [8.076, 8.709, 8.248], [2.573, 4.748, 8.979], [9.737, 4.64, 8.215], [4.966, 4.969, 4.455], [0.769, 6.426, 6.224], [5.534, 9.091, 10.678], [10.682, 1.223, 4.934], [7.454, 2.633, 10.419], [10.474, 0.84, 0.271]], "Zn": [[2.366, 10.027, 9.869], [7.591, 3.51, 6.099], [9.386, 1.288, 8.147], [1.59, 1.842, 8.212], [4.167, 10.426, 5.691], [7.981, 5.82, 10.727], [4.031, 9.773, 2.598], [8.776, 8.966, 0.563], [0.051, 4.062, 0.345], [1.802, 1.901, 2.62], [2.352, 5.559, 2.957], [8.077, 10.345, 2.883], [5.704, 0.425, 8.216], [1.249, 9.679, 6.967], [9.447, 8.601, 5.057], [3.233, 7.903, 4.483]]}}, "structure_relaxed_by_dft": {"cubic_cell_side_angstrom": 10.754, "positions_angstrom": {"O": [[9.227, 10.553, 4.68], [6.106, 9.962, 6.102], [0.997, 0.757, 6.548], [4.12, 5.045, 2.424], [9.089, 2.06, 6.126], [6.643, 9.789, 9.17], [1.36, 10.392, 0.701], [6.948, 9.233, 1.358], [1.912, 6.143, 10.192], [9.83, 5.604, 10.134], [5.375, 7.294, 6.993], [4.098, 0.365, 3.938], [8.442, 7.139, 1.38], [8.48, 10.512, 7.408], [0.186, 0.759, 9.1], [0.715, 3.779, 9.007], [6.648, 5.371, 1.787], [1.024, 0.297, 3.49], [3.138, 8.83, 6.257], [8.7, 3.003, 8.807], [10.413, 6.564, 7.908], [4.059, 9.012, 9.336], [6.443, 1.96, 6.71], [9.672, 10.281, 1.707], [8.113, 7.903, 6.425], [7.698, 8.545, 3.836], [6.358, 2.58, 1.631], [8.691, 3.763, 0.807], [1.158, 2.781, 4.336], [2.508, 8.527, 2.814], [2.823, 1.126, 9.598], [0.627, 2.37, 1.09], [1.63, 8.603, 8.645], [0.631, 4.98, 2.047], [5.08, 8.375, 3.688], [7.918, 5.032, 7.253], [0.78, 5.97, 4.268], [8.991, 5.338, 3.429], [7.212, 7.091, 9.222], [9.32, 2.707, 3.543], [6.473, 4.579, 9.955], [2.91, 3.293, 7.651], [6.581, 3.598, 4.208], [10.519, 4.583, 6.235], [9.56, 8.706, 9.581], [5.337, 4.525, 6.599], [0.393, 8.333, 5.942], [4.154, 3.032, 4.68], [10.35, 8.192, 3.388], [5.212, 7.296, 0.869], [6.426, 6.307, 4.366], [3.704, 3.841, 10.513], [4.51, 10.546, 0.852], [6.917, 0.863, 3.824], [5.739, 1.795, 9.68], [3.646, 2.157, 2.012], [8.5, 0.955, 10.58], [2.397, 6.123, 7.351], [4.061, 0.815, 7.198], [0.314, 7.81, 0.927], [3.3, 5.999, 4.733], [4.379, 6.007, 9.09]], "Sn": [[6.371, 8.1, 5.366], [0.348, 7.302, 9.707], [4.946, 5.258, 0.565], [0.778, 9.407, 2.342], [10.542, 4.196, 4.17], [7.625, 0.561, 5.731], [10.167, 6.586, 2.293], [4.104, 1.784, 0.118], [3.547, 7.698, 7.936], [7.82, 3.794, 2.616], [4.484, 2.669, 6.649], [6.636, 7.388, 2.488], [5.236, 1.881, 3.296], [6.2, 5.706, 8.094], [8.085, 8.707, 8.243], [2.574, 4.743, 8.975], [9.728, 4.643, 8.208], [4.951, 4.96, 4.452], [0.77, 6.425, 6.22], [5.541, 9.087, 10.669], [10.676, 1.221, 4.92], [7.448, 2.626, 10.397], [10.469, 0.832, 0.269]], "Zn": [[2.375, 10.023, 9.861], [7.589, 3.518, 6.095], [9.397, 1.291, 8.123], [1.597, 1.839, 8.205], [4.153, 10.41, 5.676], [7.974, 5.803, 10.726], [4.014, 9.754, 2.586], [8.774, 8.95, 0.568], [0.062, 4.057, 0.334], [1.806, 1.909, 2.612], [2.344, 5.555, 2.952], [8.06, 10.335, 2.872], [5.686, 0.4, 8.196], [1.268, 9.681, 6.954], [9.434, 8.592, 5.055], [3.228, 7.896, 4.481]]}}, "run_times": ["melt and quench on the learned potential PET-MAD-S 1.6 (with VASP's single points, to correct its pressure), 6 runs (101 atoms): 2,566 to 8,201 s each on 16 vCPUs (AMD EPYC, Intel Xeon).", "r²SCAN+rVV10 relaxation in VASP, 6 runs (101 atoms): 639 to 5,220 s each on 16 vCPUs (AMD EPYC, Intel Xeon).", "r²SCAN response to a field in VASP, 4 runs (101 atoms): 1,847 to 2,637 s each on 16 vCPUs (AMD EPYC).", "r²SCAN+rVV10 force constants in VASP, 4 runs (101 atoms): 1,510 to 3,048 s each on 16 vCPUs (AMD EPYC).", "r²SCAN+rVV10 elastic constants in VASP, 6 runs (101 atoms): 2,369 to 3,392 s each on 16 vCPUs (AMD EPYC, Intel Xeon).", "HSE06 levels in VASP, 4 runs (101 atoms): 202 to 362 s each on 16 vCPUs (AMD EPYC, Intel Xeon).", "r²SCAN optical spectrum in VASP, 4 runs (101 atoms): 1,348 to 2,323 s each on 16 vCPUs (AMD EPYC, Intel Xeon)."]}